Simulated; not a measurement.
{"formula": "Rb3Na2I3Cl2", "space_group": "I4/mmm", "property": "refractive index and optical absorption", "method": {"name": "r²SCAN with spin–orbit coupling, by independent particles, with the shift that would give HSE06's gap without the coupling, and without excitons, local fields or phonons", "program": "dft", "known_error": "In our tests it missed 15 measured gaps of compounds of Tl, Pb or Bi by 0.4 eV on average, mostly too low, and eight refractive indices were 4% too high."}, "notes": ["Each transition is smeared by 0.1 eV, which limits how well an onset is placed.", "The onsets rest on HSE06's gap, which is too narrow in such halides, and leave out excitons, which lower a real edge and so take back part of that error. In our tests on five, that gap lay from 1.5 eV under the measured edge of absorption to 0.3 above it.", "The remaining notes are on the crystal's structure and ground state.", "The gap of a halide in r²SCAN+rVV10 is typically 25 to 35% too narrow, by our tests.", "With spin–orbit coupling a gap in r²SCAN+rVV10 is usually too narrow, so it needn't be nearer the real one than the gap without."], "values": {"refractive_index_at_long_wavelengths": 1.66, "electronic_permittivity": 2.74, "refractive_index_at_589_nm": 1.69, "birefringence_at_long_wavelengths": 0.006, "birefringence_at_589_nm": 0.006, "abbe_number": 28, "onset_of_direct_absorption_at_1_per_μm_eV": 4.52, "onset_above_band_gap_eV": 0.08, "onset_of_direct_absorption_at_10_per_μm_eV": 5.63, "direct_absorption_at_589_nm_per_μm": 0, "efficiency_of_an_ideal_solar_cell_0.5_μm_thick_by_direct_absorption_percent": 0.0}, "structure": {"cell": {"a": 5.165, "c": 29.855}, "sites": [["Rb", "2a", 0, 0, 0], ["Rb", "4e", 0, 0, 0.3806], ["Na", "4d", 0, 0.5, 0.25], ["I", "2b", 0, 0, 0.5], ["I", "4e", 0, 0, 0.1272], ["Cl", "4e", 0, 0, 0.2742]], "relaxed_in": "r²SCAN+rVV10", "starting_structure": "a calculated one from the Alexandria database"}, "ground_state": {"method": "r²SCAN+rVV10", "program": "dft", "energy_above_hull_meV_per_atom": 63, "magnetic_order": "none"}, "notes_on_the_results": {"notes": ["Every transition is moved up by 0.40 eV, which without the coupling would make the least direct gap 4.75 eV, as in HSE06. The coupling narrows r²SCAN's least direct gap by 0.30 eV, to 4.04 eV, which the shift makes 4.44 eV. It narrows r²SCAN's band gap by 0.30 eV, and the same change turns the 4.74 eV in HSE06 into 4.44 eV.", "The polarisations' onsets lie close together: their spread, from where one reaches 1 per μm to where all do, is 0.03 eV.", "Up to 11 eV, the mean ε₂, smoothed by 0.1 eV, has peaks of 3.7 at 6.9 eV and 3.8 at 8.4 eV.", "Without the coupling, by the same functional and shift, absorption would reach 1 per μm at 4.79 eV, which is 0.05 eV above its band gap of 4.74 eV; the index at 589 nm would be 1.69; the Abbe number would be 28.4; a film's efficiency would be 0.0%."]}, "run_times": {"this_property": ["r²SCAN single point, 2 runs (10 atoms): 11 s (25 k-points) and 21 s (100 k-points) on 4 vCPUs (Intel Xeon).", "r²SCAN single point with band energies, 2 runs (10 atoms, 25 k-points): 20 s (bands at 6 k-points) and 33 s (bands at 29 k-points) on 4 vCPUs (Intel Xeon).", "HSE06 single point with band energies (10 atoms, 25 k-points, bands at 4 k-points): 27 s on 16 vCPUs (Intel Xeon).", "r²SCAN+SOC single point with band energies (10 atoms, 25 k-points, with a search for the band edges over many further k-points): 12 s on 16 vCPUs (Intel Xeon).", "r²SCAN+SOC single point with independent-particle optics (10 atoms, 49 k-points, 3,136-point k-mesh for the optics, 244 bands): 9.0 min on 16 vCPUs (Intel Xeon).", "r²SCAN single point with independent-particle optics (10 atoms, 49 k-points, 3,136-point k-mesh for the optics, 122 bands): 49 s on 16 vCPUs (Intel Xeon).", "r²SCAN single point with independent-particle optics (10 atoms, 49 k-points, 122 bands, k·p interpolation between the k-points): 99 s on 4 vCPUs (Intel Xeon).", "Together these used 3.0 vCPU-hours."]}}